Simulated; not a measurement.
{"formula": "WMo5Al2", "space_group": "P-4m2", "property": "surface energy and work function", "of": {"face": "(1 0 1)", "terminations": ["half a plane of Al, with WMo at 0.88 Å beneath it as cut", "half a plane of Al, with 2 Mo at 0.89 Å beneath it as cut"]}, "method": {"name": "r²SCAN on a slab", "program": "dft", "known_error": "In our r²SCAN tests, work functions were 0.2 eV too low on average and up to 0.7 (37 faces of 16 crystals), and five elements' mean surface energies within 21% of measurement; compounds' are untested."}, "notes": ["The surface stress is rough: in our test on one face of a metal, it went from 0.8 to 1.9 N/m with the mesh and the thickness.", "The cut leaves half of one plane on each side, and a face that ends in a whole plane can have very different values.", "The cut breaks 31.8 Mo–Al (2.76 to 2.78 Å), 20.2 Mo–Mo (2.47 to 3.05 Å), 8.7 W–Mo (2.49 to 3.02 Å) and 2.9 W–Al (2.77 Å) bonds per nm², for the two new faces together.", "The slab's two sides differ, so its energy and stress are their means, and any pair of numbers is in the order of the terminations.", "The slab is bare and stoichiometric. A learned potential (PET-OMat) chose its cut and starting positions, from which r²SCAN relaxed it, with its middle held. A reconstruction may have been missed, and no other thickness was tried.", "The values leave out spin–orbit coupling."], "values": {"mean_surface_energy_J_per_m2": 3.06, "work_function_eV": [4.51, 4.45], "mean_tensile_surface_stress_averaged_over_directions_N_per_m": 3.6, "outer_atoms_move_out_from_slab_middle_A": [{"Al": -0.07}, {"Al": -0.08}]}, "structure": {"cell": {"a": 4.939, "c": 4.973}, "sites": [["W", "1a", 0, 0, 0], ["Mo", "1d", 0, 0, 0.5], ["Mo", "4k", 0.2497, 0.5, 0.2484], ["Al", "2g", 0, 0.5, 0.7483]], "relaxed_in": "r²SCAN", "starting_structure": "a calculated one from the Open Quantum Materials Database", "slab": {"atoms": 24, "thickness_A": 10.5, "surface_cell": {"a": 4.94, "b": 7.01, "gamma": 90.0}}}, "ground_state": {"method": "r²SCAN", "program": "dft", "energy_above_hull_meV_per_atom": 5, "magnetic_order": "none"}, "notes_on_the_results": {"notes": ["Another cut of this face gives 3.06 J/m², as the mean of its two sides."]}, "run_times": {"this_property": ["The learned potential PET-OMat, first guess at the structure, which DFT may not use (8 atoms): 12 s on 4 vCPUs (AMD EPYC).", "The learned potential PET-OMat, screening and relaxations of candidate slabs, 3 runs (at most 112 atoms): from 52 s (1 face) to 3.1 min (12 faces) on 16 vCPUs (AMD EPYC), summing to 4.8 min.", "r²SCAN relaxation in a fixed cell, 6 runs (cell with vacuum): from 32 s (24 atoms, 64 k-points, 5 steps) to 5.6 min (48 atoms, 36 k-points, 10 steps) on 16 vCPUs, summing to 10 min.", "r²SCAN single point, 8 runs: from 31 s (24 atoms, 88 k-points, cell with vacuum) to 2.9 min (48 atoms, 64 k-points, cell with vacuum) on 16 vCPUs, summing to 9.1 min.", "r²SCAN single point, 3 runs (8 atoms): from 20 s (1,694 k-points) to 40 s (1,672 k-points) on 4 vCPUs (AMD EPYC), summing to 86 s.", "Together these used 6.5 vCPU-hours.", "These runs were for 6 cuts of its faces together."]}}